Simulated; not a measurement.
{"formula": "Li5AlO4", "space_group": "Pbca", "property": "relaxed structure and formation energy", "method": {"name": "r²SCAN", "program": "dft", "known_error": "On oxides and halides in our tests, it missed measured formation enthalpies by 0.07 eV per atom and volumes by 1% on average. Its competing phases and elements may have used any of our builds. Put on one zero, their energies agreed within 0.13 meV per atom in nine of ten, but about one magnetic run in fifty ended in another state."}, "notes": ["A learned potential took the relaxation's first steps, and DFT finished it. No distortion of lower symmetry was looked for, except any that an order of spins or orbitals brings, so the crystal may be unstable against one.", "The hull is built from a list of measured and predicted phases of these elements, in the same method. Most of those were relaxed by a learned potential and then loosely by DFT, which in a few left the potential's cell as it was.", "A label such as Li1 counts that element's sites, in the structure's order.", "The formation energy is relative to bcc Li, fcc Al and O₂ molecules.", "The gap in r²SCAN is typically 20 to 30% too narrow, by our tests."], "structure": {"cell": {"a": 8.909, "b": 9.066, "c": 9.032}, "sites": [["Li", "8c", 0.0992, 0.1445, 0.1269], ["Li", "8c", 0.1026, 0.6589, 0.8816], ["Li", "8c", 0.1315, 0.621, 0.1466], ["Li", "8c", 0.1384, 0.1018, 0.3856], ["Li", "8c", 0.1669, 0.6196, 0.6058], ["Al", "8c", 0.1162, 0.123, 0.8559], ["O", "8c", 0.0005, 0.2425, 0.9632], ["O", "8c", 0.0061, 0.5104, 0.7474], ["O", "8c", 0.2321, 0.243, 0.7519], ["O", "8c", 0.2387, 0.038, 0.9855]], "relaxed_in": "r²SCAN", "before_relaxation": {"source": "a calculated one from the Materials Project", "space_group": "Pbca", "cell": {"a": 8.885, "b": 9.036, "c": 9.005}, "sites": [["Li", "8c", 0.0996, 0.1441, 0.1272], ["Li", "8c", 0.1026, 0.6591, 0.8815], ["Li", "8c", 0.1318, 0.6204, 0.1466], ["Li", "8c", 0.1376, 0.1021, 0.3861], ["Li", "8c", 0.1669, 0.6196, 0.6061], ["Al", "8c", 0.1163, 0.1229, 0.8557], ["O", "8c", 0.0003, 0.2427, 0.9633], ["O", "8c", 0.0066, 0.5103, 0.7478], ["O", "8c", 0.2326, 0.2435, 0.7519], ["O", "8c", 0.239, 0.0379, 0.9858]]}}, "values": {"formation_energy_eV_per_atom": -2.396, "energy_above_hull_meV_per_atom": 0, "cohesive_energy_eV_per_atom": 4.68, "band_gap_eV": 5.62, "gap_is_direct": false, "least_direct_gap_eV": 5.65, "density_g_per_cm3": 2.29, "volume_Å3_per_atom": 9.12, "magnetic_order": "none", "dimensions_of_bonding": 3, "is_polar": false, "nearest_neighbours_Å": {"Al–O": 1.76, "Li–O": 1.9}, "neighbours": {"Li1, Li3 and Li4": "4 O at 1.90 to 2.03 Å [LiO₄, with angles of 88 to 131°]", "Li2 and Li5": "4 O at 1.90 to 2.16 Å [LiO₄, with angles of 87 to 131°]", "Al": "4 O (1 at 1.76, 1 at 1.77 and 2 at 1.78 Å) [AlO₄ tetrahedron, angles 105 to 119°]", "O1, O2, O3 and O4": "1 Al at 1.76 to 1.78 Å and 5 Li at 1.90 to 2.16 Å"}, "shortest_distances_of_other_pairs_Å": {"Li–Li": 2.39, "Li–Al": 2.46}, "lowest_mixture_of_other_formulas": [{"formula": "Li2O", "space_group": "Fm-3m", "share_of_atoms": 0.6, "formation_energy_eV_per_atom": -1.982, "structure_is_from": "the Materials Project"}, {"formula": "LiAlO2", "space_group": "R-3m", "share_of_atoms": 0.4, "formation_energy_eV_per_atom": -2.968, "structure_is_from": "the Materials Project"}], "energy_above_that_mixture_meV_per_atom": -20}, "measured": ["Measured on Li5AlO4 (phase not stated): density 2.22 g/cm³.", "Measured on Li5AlO4 (Pmmn): volume 9.36 Å³/atom (diffraction)."], "notes_on_the_results": {"notes": ["Through their 4 O, Li1, Li2, Li4 and Li5 each share edges with 3 Li and 1 Al, and corners with 10 Li (Li–O–Li 83 to 171°) and 2 Al. Through its 4 O, Li3 shares edges with 4 Li, and corners with 8 Li (Li–O–Li 94 to 169°) and 4 Al. Through its 4 O, Al shares edges with 4 Li, and corners with 12 Li.", "Another structure of this formula, a measured one (COD 1523841) in space group Pmmn, lies 5 meV per atom above the crystal, which counts as a tie, and has nearly the same volume.", "The relaxed crystal is itself among the listed phases, one from the Materials Project, and the Materials Project or the COD lists a sample in its space group.", "No moments survive from a start with parallel spins.", "The band gap is indirect, from the zone-boundary point k = (0, 0, 0.5) to Γ. The least direct gap lies at Γ. Here k is in the reciprocal axes of the conventional cell."]}, "run_times": {"relaxation_and_ground_state": ["The learned potential PET-MAD, first guess at the structure, which DFT may not use (80 atoms): 14 s on 4 vCPUs (AMD EPYC).", "r²SCAN single point, 2 runs (80 atoms): 17 s (54 k-points) and 19 s (3×3×3 k-mesh, spin-polarised) on 16 vCPUs (AMD EPYC).", "r²SCAN relaxation (80 atoms, 3×3×3 k-mesh, 4 steps): 20 s on 16 vCPUs (AMD EPYC).", "r²SCAN single point with band energies, 2 runs (80 atoms, 3×3×3 k-mesh): 13 s (bands at 8 k-points) and 32 s (bands at 43 k-points) on 16 vCPUs (AMD EPYC).", "Together these used 28 vCPU-minutes."]}}